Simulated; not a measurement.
{"material": "P4/nmm LaOF(101) on Im-3m W(110)", "what": "A dielectric film's permittivity, and the inverse capacitance of its ideal interface, calculated in r²SCAN+rVV10", "check_against_measurements": "The interface capacitance from this method failed its check against measurements, so it is only an ideal, abrupt interface's and shouldn't be taken for a real device's. On six measured capacitors it did worse than guessing, being about 60 m²/F too low for two of amorphous Al₂O₃, for which sapphire stood in, and from 7 too low to 9 too high for the others. The permittivities were far better than guessing, but also missed the bars that were set beforehand: the static one through a few crystals with soft modes, and the electronic one narrowly.", "cell": {"method": "Both lattices are from r²SCAN+rVV10 in VASP, and the electrode is strained to fit the film. This is the pair's smallest fit, whose faces needn't be those that would grow. The learned potential PET-MAD, with D3's dispersion, relaxed 32 placings and chose the endings and how the two lie. r²SCAN+rVV10 in our DFT code then relaxed the stack to 0.01 eV/Å, within any symmetry that it nearly had, and with the electrode's last 3 Å held where that potential left it. The DFT runs have no spin. It wasn't searched for unstable modes, and nothing tests whether the two would react.", "film": {"bulk_lattice_lengths_A": [4.059, 4.059, 5.797], "atoms": 84, "thickness_between_outer_atoms_A": 22.1, "plane_at_the_interface_before_relaxing": "2 O and 2 F"}, "electrode": {"bulk_lattice_lengths_A": [3.159, 3.159, 3.159], "atoms": 40, "thickness_between_outer_atoms_A": 9.0, "plane_at_the_interface_before_relaxing": "8 W", "strain_in_the_plane": "+3.9% and −2.0%"}, "shortest_distance_across": "1.93 Å, from the electrode's W to the film's O"}, "definitions": "The permittivity is along the film's normal. For a film of thickness t, 1/C per area is t/(ε ε₀) plus this one interface's inverse capacitance, and a capacitor's other interface adds its own. t counts from where the film would begin if all its atoms had the density of its middle, and each Å by which that plane is moved into the film adds 11.29/ε m²/F. A negative value only means that the film acts thinner than t. The added oxide thickness is the same quantity in Å of SiO₂. The electrode's imperfect screening is included. A small part of that, the Fermi level's rise within its bands, was worked out from its levels outside the program. Here t counts from 1.20 Å above the electrode's highest atom. Our DFT code's own output counts t from the input's dielectric_boundary, midway between the two sides, and lacks that small part, so it prints another value.", "with_relaxed_ions": {"method": "r²SCAN+rVV10, on 4×3 k-points with 0.15 eV of Gaussian smearing. A charged sheet over the film draws in 3×10¹² electrons per cm², and the values come from a straight line through the potential's change in the film. The ions relax in its field, at 0 K, with the film free along its normal and in shear but clamped in its plane. Constant forces cancel those that the first relaxation left.", "program": "Our DFT code (PAW, 500 eV)", "known_error": "The permittivity was a median of 4% from measurements at room temperature, on 39 crystals, but four of the five measured above 30 came out 18 to 110% too high. The inverse capacitance failed its check, and in trials on about 40 stacks a thicker film, a tighter relaxation or an electrode's finer k-mesh moved it by up to 0.8 m²/F, but for one that then fell into another structure.", "errors_from_the_lines_bend_and_any_leak_alone": {"permittivity": 0.1, "inverse_capacitance_m2_per_F": 0.09}, "static_permittivity": 13.7, "inverse_interface_capacitance_m2_per_F": -0.9, "added_oxide_thickness_A": -0.3}, "with_frozen_ions": {"method": "r²SCAN+rVV10, on 4×3 k-points with 0.15 eV of Gaussian smearing. A charged sheet over the film draws in 3×10¹² electrons per cm², and the values come from a straight line through the potential's change in the film. The ions are frozen.", "program": "Our DFT code (PAW, 500 eV)", "known_error": "The permittivity was 5% too high on average, against 36 measured crystals. This inverse capacitance wasn't compared with measurements. A k-mesh twice as fine moved it by up to 0.3 m²/F on ten electrodes. VASP repeated it within 0.5 on five of the six stacks that had a value in both codes.", "errors_from_the_lines_bend_and_any_leak_alone": {"permittivity": 0.007, "inverse_capacitance_m2_per_F": 0.08}, "electronic_permittivity": 3.42, "inverse_interface_capacitance_m2_per_F": -1.8, "added_oxide_thickness_A": -0.6}, "bulk_crystal": {"method": "The dielectric response of the film's bulk crystal in r²SCAN+rVV10, along the film's normal, at 0 K and in a fixed cell", "program": "our DFT code", "known_error": "Against measurements, the electronic value was 5% too high on average (41 crystals). The static one was a median of 5% off (43), but up to 60% too high where a mode is soft, and over three times too high in rutile.", "pressure_at_this_lattice_GPa": 0.3, "static_permittivity": 13.5, "electronic_permittivity": 3.42}, "structure": {"about": "As relaxed above. The first 84 atoms are the film's.", "cell_in_the_plane_A": [[0.0, 7.077], [-8.117, 0.0]], "symbols": "O F La La O F O F La La O F O F La La O F O F La La O F O F La La O F O F La La O F O F La La O F O F La La O F O F La La O F O F La La O F O F La La O F O F La La O F O F La La O F O F La La O F W W W W W W W W W W W W W W W W W W W W W W W W W W W W W W W W W W W W W W W W", "positions_A": "-1.98 6.01 38.64; -4.01 2.55 38.64; -4.01 5.04 37.97; -1.98 1.14 37.77; -4.01 0.12 37.03; -1.98 3.67 37.00; -1.98 1.28 35.40; -4.01 4.84 35.43; -4.01 0.26 34.67; -1.98 3.48 34.46; -4.01 2.46 33.73; -1.98 5.99 33.73; -1.98 3.62 32.06; -4.01 0.08 32.06; -4.01 2.59 31.34; -1.98 5.81 31.11; -4.01 4.79 30.39; -1.98 1.25 30.39; -1.98 5.95 28.73; -4.00 2.41 28.73; -4.00 4.92 28.01; -1.97 1.07 27.79; -4.00 0.03 27.07; -1.97 3.58 27.06; -1.97 1.20 25.40; -4.00 4.73 25.40; -4.00 0.17 24.68; -1.97 3.39 24.45; -4.00 2.36 23.73; -1.97 5.90 23.73; -1.97 3.55 22.07; -3.99 -0.05 22.08; -4.01 2.49 21.35; -1.98 5.72 21.13; -4.00 4.68 20.36; -1.96 1.14 20.51; -2.03 6.01 18.72; -4.01 1.87 18.85; -4.00 4.80 18.02; -1.95 1.03 17.90; -4.02 6.96 16.51; -1.96 3.42 18.23; -6.04 6.01 38.64; -8.07 2.55 38.64; -8.07 5.04 37.97; -6.04 1.14 37.77; -8.07 0.12 37.03; -6.04 3.67 37.00; -6.04 1.28 35.40; -8.07 4.84 35.43; 0.05 0.26 34.67; -6.04 3.48 34.46; 0.05 2.46 33.73; -6.04 5.99 33.73; -6.04 3.62 32.06; 0.05 0.08 32.06; 0.05 2.59 31.34; -6.04 5.81 31.11; 0.05 4.79 30.39; -6.04 1.25 30.39; -6.03 5.95 28.73; 0.05 2.41 28.73; 0.05 4.92 28.01; -6.03 1.07 27.79; 0.05 0.03 27.07; -6.03 3.58 27.07; -6.03 1.20 25.40; 0.06 4.74 25.40; 0.06 0.17 24.68; -6.03 3.40 24.46; 0.06 2.36 23.73; -6.03 5.91 23.73; -6.03 3.56 22.08; 0.06 -0.04 22.08; -8.05 2.49 21.35; -6.02 5.74 21.12; -8.05 4.71 20.35; -6.03 1.14 20.53; -5.97 6.05 18.70; -8.04 1.95 18.85; 0.08 4.81 18.04; -6.02 1.03 17.76; 0.00 7.02 16.96; -6.01 3.41 18.30; -2.10 5.30 6.00; -3.63 5.75 8.13; -2.11 5.31 10.36; -3.63 5.76 12.60; -2.08 5.25 14.69; -3.11 0.88 6.00; -4.64 1.33 8.13; -3.11 0.88 10.36; -4.64 1.31 12.57; -3.17 0.93 14.80; -4.13 3.53 6.00; -5.65 3.98 8.13; -4.13 3.54 10.36; -5.66 4.00 12.56; -4.13 3.52 14.71; -5.14 6.19 6.00; -6.67 6.63 8.13; -5.15 6.19 10.36; -6.67 6.62 12.57; -5.11 6.16 14.83; -6.16 1.76 6.00; -7.68 2.21 8.13; -6.16 1.77 10.35; -7.70 2.18 12.58; -6.20 1.79 14.63; -7.17 4.42 6.00; -0.58 4.86 8.13; -7.18 4.42 10.36; -0.58 4.90 12.60; -7.12 4.41 14.69; -0.07 7.07 6.00; -1.60 0.44 8.13; -0.07 7.07 10.36; -1.60 0.45 12.59; -0.04 0.00 15.04; -1.08 2.65 6.00; -2.61 3.10 8.13; -1.09 2.66 10.36; -2.61 3.08 12.57; -1.13 2.64 14.72"}, "run_times": ["structure search with the learned potential PET-MAD and D3 (124 atoms): 195 s on 16 vCPUs (AMD EPYC).", "r²SCAN+rVV10 relaxation of the stack in our DFT code (124 atoms): 692 s on 16 vCPUs (AMD EPYC).", "r²SCAN+rVV10 gating of the stack with frozen ions in our DFT code (124 atoms): 645 s on 32 vCPUs (AMD EPYC).", "r²SCAN+rVV10 gating of the stack with relaxed ions in our DFT code (124 atoms): 2,572 s on 60 vCPUs (Intel Xeon).", "r²SCAN+rVV10 dielectric response of the bulk crystal in our DFT code (6 atoms): 29 s on 16 vCPUs (AMD EPYC)."]}